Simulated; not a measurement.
{"formula": "CaLaRhCu", "space_group": "Amm2", "property": "electric field gradients and quadrupole couplings", "method": {"name": "r²SCAN", "program": "dft", "known_error": "In our tests on 74 crystals, 83 quadrupole couplings of various elements lay typically 10% from the measured ones, and within 25% four times in five, though small ones can be far off."}, "notes": ["The gradients are for atoms at rest. Vzz is the tensor's principal value of largest size. A coupling is the size of eQVzz/h, for the isotope's tabulated quadrupole moment Q (Stone, IAEA, INDC(NDS)-0833, 2021)."], "caution": "Some of these results are doubtful; see the notes after them.", "structure": {"cell": {"a": 4.127, "b": 4.033, "c": 11.288}, "sites": [["Ca", "2a", 0, 0, 0], ["La", "2b", 0.5, 0, 0.277], ["Rh", "2a", 0, 0, 0.7156], ["Cu", "2b", 0.5, 0, 0.5718]], "relaxed_in": "r²SCAN", "starting_structure": "a calculated one from the Alexandria database"}, "values": {"sites": {"Ca": {"Vzz_1e21_V_per_m2": 0.55, "asymmetry": 0.34, "isotope": "43Ca", "quadrupole_coupling_size_MHz": 0.543, "highest_NQR_line_MHz": 0.115}, "La": {"Vzz_1e21_V_per_m2": -2.91, "asymmetry": 0.15, "isotope": "139La", "quadrupole_coupling_size_MHz": 14.5, "highest_NQR_line_MHz": 3.1}, "Rh": {"Vzz_1e21_V_per_m2": -7.0, "asymmetry": 0.76}, "Cu": {"Vzz_1e21_V_per_m2": 4.13, "asymmetry": 0.93, "Vzz_axis": "along b", "isotope": "63Cu", "quadrupole_coupling_size_MHz": 22.0, "highest_NQR_line_MHz": 12.5}}}, "ground_state": {"method": "r²SCAN", "program": "dft", "energy_above_hull_meV_per_atom": 28, "magnetic_order": "none"}, "notes_on_the_results": {"notes": ["By Löwdin's projections, Cu's d orbitals hold 9.75 electrons, and dxy + dx²−y² − (dxz + dyz)/2 − dz² is 0.00, with z along the axis of Vzz. These counts move charge from anions to cations, so they compare only between sites with like neighbours, and to about 0.03 electron. A positive imbalance makes Vzz more positive, but uneven p orbitals, which aren't counted, often outweigh it.", "At Ca, La and Rh, a coarser mesh of k-points may change the gradient by up to a quarter, or by 0.04 × 10²¹ V/m² where it is small.", "Where the asymmetry is near 1, Vzz's sign and axis say little."]}, "run_times": {"this_property": ["r²SCAN single point with electric field gradients, 2 runs (4 atoms): 29 s (4,200 k-points) and 67 s (11,172 k-points) on 16 vCPUs (AMD EPYC).", "r²SCAN single point (4 atoms, 2,304 k-points): 66 s on 4 vCPUs (AMD EPYC).", "Together these used 30 vCPU-minutes."]}}